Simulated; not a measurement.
{"formula": "Sr2Fe(BO3)2", "space_group": "C2/m", "property": "electronic permittivity and Born charges", "method": {"name": "HSE06 perturbation theory, with the ions held, on the structure from r²SCAN+U (U = 2.5 eV on Fe), in its magnetic order and averaged over that order's domains", "program": "dft", "known_error": "In our tests of HSE06 on 15 magnetic insulators, beside four in which it gave no value or didn't finish, the electronic permittivity was typically 6% from the measured one, and no crystal's mean error was much over 10%, except in two compounds of Eu, whose values were 20 and 51% too high."}, "notes": ["The indices and the reflectance, at normal incidence, hold well below the gap and above the vibrations, and the polarisability is by Clausius and Mossotti's relation. A single permittivity is a mean over directions, and the single index and the reflectance follow from the mean electronic permittivity. The principal indices are listed lowest first, and the birefringence is their spread.", "Tensors have x along a and y in the plane of a and b, and a Born tensor is that of the atom at its site's listed position, with a row for each direction of the field. An element's sites are numbered in the structure's order.", "The remaining notes are on the crystal's structure and ground state.", "In our tests on oxides, the gap in r²SCAN with a U missed measured ones by 0.5 eV on average, and was about as often too wide as too narrow.", "r²SCAN+U can choose the wrong magnetic order, or give one to a crystal that really has none."], "caution": "Some of these results are doubtful; see the notes after them.", "values": {"electronic_permittivity": 3.13, "refractive_index": 1.77, "principal_refractive_indices": [1.715, 1.791, 1.803], "birefringence": 0.089, "reflectance_below_the_gap": 0.077, "electronic_polarisability_Å3_per_formula_unit": 12.7, "electronic_permittivity_tensor": [[3.19, 0, 0.06], [0, 3.25, 0], [0.06, 0, 2.95]], "born_charges_e": [{"site": "Sr", "mean": 2.54, "tensor": [[2.57, 0, 0.03], [0, 2.58, 0], [-0.01, 0, 2.46]]}, {"site": "Fe", "mean": 2.31, "tensor": [[2.28, 0, -0.2], [0, 2.38, 0], [-0.09, 0, 2.27]]}, {"site": "B", "mean": 2.08, "tensor": [[2.6, 0, 0.64], [0, 2.82, 0], [0.55, 0, 0.81]]}, {"site": "O1", "mean": -1.88, "tensor": [[-2.57, 0, -0.52], [0, -1.61, 0], [-0.44, 0, -1.46]]}, {"site": "O2", "mean": -1.94, "tensor": [[-1.87, 0.37, -0.03], [0.36, -2.49, -0.03], [-0.03, 0.04, -1.47]]}]}, "structure": {"cell": {"a": 9.216, "b": 5.114, "c": 6.188, "beta": 118.74}, "sites": [["Sr", "4i", 0.2085, 0, 0.69], ["Fe", "2a", 0, 0, 0], ["B", "4i", 0.4449, 0, 0.2406], ["O", "4i", 0.2786, 0, 0.161], ["O", "8j", 0.0319, 0.2678, 0.2785]], "relaxed_in": "r²SCAN+U (U = 2.5 eV on Fe)", "starting_structure": "a calculated one from the Alexandria database"}, "ground_state": {"method": "r²SCAN+U", "program": "dft", "energy_above_hull_meV_per_atom": 0, "magnetic_order": "antiferromagnetic"}, "notes_on_the_results": {"notes": ["The structure's stability wasn't tested in HSE06. In r²SCAN+U a vibration at Γ is imaginary, at 271i cm⁻¹.", "The remaining notes are on the crystal's structure and ground state.", "The lowest calculated mixture of competing phases rests on the fitted energy of Fe, with which that metal's compounds are usually off by 0.1 eV for each of its atoms, and seldom by over 0.3. Alloys and other metal-rich compounds of Fe are left out in r²SCAN+U, and one of them might lower the mixture."]}, "run_times": {"this_property": ["HSE06 single point (22 atoms, 12 k-points, spin-polarised): 5.8 min on 16 vCPUs (Intel Xeon).", "HSE06 DFPT permittivity and Born charges with their ground state (22 atoms, 12 k-points, spin-polarised): 7.8 min on 16 vCPUs (AMD EPYC).", "Together these used 3.6 vCPU-hours."]}}